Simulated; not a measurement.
{"film": "amorphous SiOₓ with x = 1.75", "guest": "Bi", "method": "Plane-wave PAW DFT in our DFT code, at Γ, in fixed periodic cells with one added atom of the guest. Many starts were proposed by a learned potential, and r²SCAN found every structure here, with a cutoff of 330 eV, coarse grids and a held total spin. Energies are single points at those structures, with a free spin and the program's search for lower electronic states, in r²SCAN, r²SCAN+rVV10 and PBEsol at 570 eV, and in HSE06 and DD-PBE0 at 510 eV. (The cutoffs are smooth, and the program's warnings quote their upper ends, 10% higher.) Another method may prefer another site, spin or path than r²SCAN's. DD-PBE0 is PBE0 with 1/ε∞ of exact exchange, here 0.43. A full shell with a wide gap was tested for a magnetic state only in r²SCAN. There is no spin–orbit coupling, and no thermal or zero-point term. A cell's highest filled and lowest empty Kohn–Sham levels are given where they lie at the guest, shifted for its images, which can put them outside the gap.", "cells": "The film is modelled by 5 periodic cells, with no surface, which were chosen from 12 for a low energy and a wide gap. Each was built from chosen groups, with no dangling bond, by Wooten, Winer and Weaire's bond switching on our own rough springs, at a chosen 2.2 g/cm³, so its chemistry is assumed, and a deposited film has more defects. The learned potential PET-MAD-S 1.6 then relaxed each, with or without a brief anneal, and kept whichever of 30 or more local disturbances lowered it, and r²SCAN+rVV10 relaxed it to zero stress. This record uses 2 of them.", "check_against_measurements": "We found no measured energy of solution or charge level to check these against. Ten ions' bonds in silica, two silicate glasses and As₂Se₃ were a mean of 3.7% from those in X-ray absorption, and mostly too long, which missed our mark of 3%. The measured ions have compensating charges nearby, which these lack, and six are in a glass of another composition.", "known_errors": "Cells scatter by a median 0.14 eV, and in 10 trials another seed's first search moved the stablest energy by a mean of 0.15 eV (each about 6% of a typical one), and at worst by 0.65 eV. In cells four times as large, 9 energies at charge +1 moved by a mean of 0.02 eV (about 1%), 16 at +2 by 0.10 eV (2%), and 10 at higher charges by 0.25 eV (5%), and at worst by 0.53 eV. About a tenth of charged sites have a potential that is centred away from the guest, and can be further off. VASP's r²SCAN, at the same structures, differed from 21 energies of solution by a mean of 0.04 eV (1.5%). A search twice as hard found a site over 0.1 eV lower for 16 of 81 charges, and ended that much higher for 3. Real films have rarer and deeper sites, and other defects, than a few small cells do, and their density may differ.", "film_alone": {"atoms_in_a_cell": {"Si": 40, "O": 70}, "density_g_per_cm3": 2.28, "r²SCAN_permittivity_at_Γ_as_a_median_of_three_cells": {"static": 4.16, "optical": 2.35}, "gap_at_Γ_eV": {"r²SCAN": 4.88, "r²SCAN+rVV10": 4.83, "PBEsol": 4.38, "HSE06": 5.78, "DD-PBE0": 8.06}}, "definitions": "An energy of solution is that of moving one atom from its own crystal (rhombohedral Bi, relaxed in each semilocal method on a dense mesh), or from the vacuum, to the lowest site found in a cell. Any electrons go to or from the middle of that method's gap. A real contact sets another Fermi level, and each eV higher adds the charge × 1 eV, so a negative energy needn't mean that the metal dissolves. A charge is the whole cell's, and needn't be the guest's oxidation state. Its images are corrected by Kumagai and Oba's scheme. Charges from −1 to +3 were tried. A learned potential relaxed over 100 starts in a cell, in its voids and its bonds, and at each charge r²SCAN relaxed the lowest few and some others. The guest replaces no atom, so a slow reaction with the film could end lower. A charge has values only if r²SCAN leaves no loose electron, hole or spin in the film in at least half of the cells, though the film's own bonds may take up or give a pair of electrons. A level under 0 or over the gap lies in a band. Two of the film's atoms count as bonded up to 0.33 Å over their covalent radii's sum, unless both are Si, Ge, B or P and they share two or more N, O or C neighbours. A bond is listed as broken or made only if their distance also changes by over 0.5 Å, and a metal's contacts with metals, Si or Ge aren't listed.", "stablest_charge_at_mid-gap": {"r²SCAN": "0", "r²SCAN+rVV10": "0", "PBEsol": "0", "HSE06": "0", "DD-PBE0": "0"}, "its_mean_energy_of_solution_eV": {"from_its_crystal": {"r²SCAN": 2.25, "r²SCAN+rVV10": 2.1, "PBEsol": 2.91}, "from_the_free_atom": {"r²SCAN": -0.03, "r²SCAN+rVV10": -0.44, "PBEsol": 0.01, "HSE06": 0.27, "DD-PBE0": 0.26}}, "references'_moments_μB": {"the_free_atom": 3.0}, "mean_charge_levels_over_the_valence_edge_eV": {"r²SCAN": {"+3/+2": -0.97, "+2/+1": 0.0, "+1/0": 1.44, "0/−1": 3.86}, "r²SCAN+rVV10": {"+3/+2": -0.9, "+2/+1": -0.03, "+1/0": 1.45, "0/−1": 3.8}, "PBEsol": {"+3/+2": -0.74, "+2/+1": 0.14, "+1/0": 1.53, "0/−1": 2.99}, "HSE06": {"+3/+2": -0.54, "+2/+1": 0.6, "+1/0": 2.02, "0/−1": 4.41}, "DD-PBE0": {"+3/+2": 0.5, "+2/+1": 1.69, "+1/0": 3.18, "0/−1": 5.88}}, "methods_agree_on": {"the_stablest_charge": true, "the_sign_from_its_crystal": true, "the_sign_from_the_free_atom": false}, "by_charge": {"−1": {"mean_from_its_crystal_eV": {"r²SCAN": 3.67, "r²SCAN+rVV10": 3.49, "PBEsol": 3.71}, "mean_from_the_free_atom_eV": {"r²SCAN": 1.39, "r²SCAN+rVV10": 0.94, "PBEsol": 0.81, "HSE06": 1.8, "DD-PBE0": 2.12}, "r²SCAN_lowest_sites": {"cell 2": {"from_its_crystal_eV": 3.74, "charge_correction_in_that_eV": 0.37, "film's_bonds_changed": {"broken": {"Si–Si": 1}}, "neighbours_Å": "Si 2.56, Si 2.58, Si 2.74", "cell's_moment_μB": 0, "highest_filled_level": {"over_the_film's_valence_edge_eV": 2.35, "share_on_the_guest": 0.45}}}}, "0": {"mean_from_its_crystal_eV": {"r²SCAN": 2.25, "r²SCAN+rVV10": 2.1, "PBEsol": 2.91}, "mean_from_the_free_atom_eV": {"r²SCAN": -0.03, "r²SCAN+rVV10": -0.44, "PBEsol": 0.01, "HSE06": 0.27, "DD-PBE0": 0.26}, "r²SCAN_lowest_sites": {"cell 1": {"film's_bonds_changed": "none", "cell's_moment_μB": 3.0, "guest's_Hirshfeld_moment_μB": 2.38, "highest_filled_level": {"over_the_film's_valence_edge_eV": 1.78, "share_on_the_guest": 0.72}, "lowest_empty_level": {"over_the_film's_valence_edge_eV": 3.75, "share_on_the_guest": 0.68}, "atoms_within_3.6_Å_of_the_guest_xyz": "O 2.76 1.59 -1.04; O -2.50 -2.22 0.30; O 0.10 3.34 0.73; O 1.57 0.15 3.07; O -2.63 -1.12 -2.01"}, "cell 2": {"from_its_crystal_eV": 2.1, "film's_bonds_changed": "none", "neighbours_Å": "none (the nearest is O at 3.80)", "cell's_moment_μB": 3.0, "guest's_Hirshfeld_moment_μB": 2.6, "highest_filled_level": {"over_the_film's_valence_edge_eV": 1.4, "share_on_the_guest": 0.82}, "lowest_empty_level": {"over_the_film's_valence_edge_eV": 3.77, "share_on_the_guest": 0.73}}}}, "+1": {"mean_from_its_crystal_eV": {"r²SCAN": 3.25, "r²SCAN+rVV10": 3.07, "PBEsol": 3.56}, "mean_from_the_free_atom_eV": {"r²SCAN": 0.97, "r²SCAN+rVV10": 0.52, "PBEsol": 0.66, "HSE06": 1.13, "DD-PBE0": 1.11}, "r²SCAN_lowest_sites": {"cell 1": {"charge_correction_in_that_eV": 0.36, "film's_bonds_changed": "none", "neighbours_Å": "O 2.49, O 2.71", "cell's_moment_μB": 2.0, "guest's_Hirshfeld_moment_μB": 1.61, "highest_filled_level": {"over_the_film's_valence_edge_eV": 0.19, "share_on_the_guest": 0.71}, "lowest_empty_level": {"over_the_film's_valence_edge_eV": 1.91, "share_on_the_guest": 0.72}, "atoms_within_3.6_Å_of_the_guest_xyz": "O -0.15 2.00 1.47; O -0.14 -2.55 -0.90; O -1.80 -1.15 -2.27; O -2.67 1.59 0.96; O 3.06 -0.45 1.04; O 2.37 2.10 1.09; Si -1.68 2.10 2.11; Si -1.64 -2.63 -1.61; O 2.16 -2.82 0.16; Si 0.70 -3.50 0.14"}, "cell 2": {"from_its_crystal_eV": 3.16, "charge_correction_in_that_eV": 0.36, "film's_bonds_changed": "none", "neighbours_Å": "O 2.49, O 2.71", "cell's_moment_μB": 2.0, "guest's_Hirshfeld_moment_μB": 1.63, "highest_filled_level": {"over_the_film's_valence_edge_eV": 0.08, "share_on_the_guest": 0.72}, "lowest_empty_level": {"over_the_film's_valence_edge_eV": 2.07, "share_on_the_guest": 0.69}, "atoms_within_3.6_Å_of_the_guest_xyz": "O 1.48 -2.00 0.06; O -2.38 1.29 -0.01; O -2.93 -1.04 -1.27; O -1.92 0.91 -2.61; Si -3.00 0.58 -1.42; O 1.94 0.78 2.70; O 3.02 -0.66 -1.48; O -0.06 -0.86 3.33; O -0.49 -3.21 1.19; O 0.06 3.54 0.51; Si 1.10 -3.24 1.09"}}}, "+2": {"mean_from_its_crystal_eV": {"r²SCAN": 5.7, "r²SCAN+rVV10": 5.51, "PBEsol": 5.61}, "mean_from_the_free_atom_eV": {"r²SCAN": 3.42, "r²SCAN+rVV10": 2.96, "PBEsol": 2.71, "HSE06": 3.42, "DD-PBE0": 3.45}, "r²SCAN_lowest_sites": {"cell 1": {"charge_correction_in_that_eV": 1.49, "film's_bonds_changed": "none", "neighbours_Å": "O 2.39, O 2.50, O 2.52", "cell's_moment_μB": 1.0, "guest's_Hirshfeld_moment_μB": 0.8, "lowest_empty_level": {"over_the_film's_valence_edge_eV": 0.12, "share_on_the_guest": 0.71}, "atoms_within_3.6_Å_of_the_guest_xyz": "O 2.18 -0.01 0.96; O 1.23 -2.17 0.21; O -0.94 -2.17 -0.86; O -0.80 2.33 1.46; Si -0.12 -3.16 0.18; O 1.34 -0.90 -2.73; Si 2.54 -1.66 1.08; O 1.69 2.52 1.11; O -2.52 -0.71 -2.20; Si 2.94 1.50 1.15; O -0.75 -3.07 1.64"}, "cell 2": {"from_its_crystal_eV": 5.42, "charge_correction_in_that_eV": 1.49, "film's_bonds_changed": "none", "cell's_moment_μB": 1.0, "guest's_Hirshfeld_moment_μB": 0.86, "highest_filled_level": {"over_the_film's_valence_edge_eV": -1.84, "share_on_the_guest": 0.75}, "lowest_empty_level": {"over_the_film's_valence_edge_eV": 0.09, "share_on_the_guest": 0.77}, "atoms_within_3.6_Å_of_the_guest_xyz": "O 0.37 1.07 2.13; O -1.52 -1.61 -0.98; O -1.94 -0.97 1.44; O 1.98 1.81 0.35; O 0.43 -0.97 -2.52; Si 1.96 1.58 1.99; Si -0.79 -2.09 -2.42; Si -2.67 -1.94 0.24"}}}, "+3": {"mean_from_its_crystal_eV": {"r²SCAN": 9.11, "r²SCAN+rVV10": 8.83, "PBEsol": 8.54}, "mean_from_the_free_atom_eV": {"r²SCAN": 6.83, "r²SCAN+rVV10": 6.28, "PBEsol": 5.64, "HSE06": 6.85, "DD-PBE0": 6.98}, "r²SCAN_lowest_sites": {"cell 1": {"charge_correction_in_that_eV": 3.24, "film's_bonds_changed": "none", "neighbours_Å": "O 2.24, O 2.36, O 2.38, O 2.52, O 2.52", "cell's_moment_μB": 0, "lowest_empty_level": {"over_the_film's_valence_edge_eV": -0.59, "share_on_the_guest": 0.56}, "atoms_within_3.6_Å_of_the_guest_xyz": "O -0.42 -1.54 -1.57; O 0.06 -2.25 0.69; O 2.34 -0.16 0.39; O -1.26 1.61 1.47; O -0.63 0.80 -2.31; O -2.71 0.38 -0.17; Si -0.15 -3.01 -0.83; Si -2.45 1.95 0.32; Si -0.49 -0.69 -3.06; O 2.28 -0.71 -2.09; O -1.62 2.67 -0.89; Si -0.87 2.47 -2.31; O 1.60 3.13 0.03; Si 3.38 -0.23 -0.98; Si 3.04 0.31 1.86"}, "cell 2": {"from_its_crystal_eV": 9.0, "charge_correction_in_that_eV": 3.13, "film's_bonds_changed": "none", "neighbours_Å": "O 2.34, O 2.40, O 2.46, O 2.58, O 2.71", "cell's_moment_μB": 0, "lowest_empty_level": {"over_the_film's_valence_edge_eV": -0.83, "share_on_the_guest": 0.55}, "atoms_within_3.6_Å_of_the_guest_xyz": "O -0.27 -2.12 -0.96; O 1.97 -1.15 -0.75; O 0.53 -1.38 1.96; O -2.21 -0.64 -1.16; O 0.21 0.57 -2.64; O -1.75 1.87 1.19; O 2.18 1.13 1.58; O 0.34 3.00 0.15; Si 1.32 -2.68 -0.93; Si -1.47 -1.81 -2.13; Si -0.64 3.08 1.45; Si 0.38 -0.50 3.46"}}}}, "doubts": ["Some of these results are doubtful; see the notes after them."], "notes_on_the_results": {"doubts": ["At charge −1, the cells' sites rank quite differently in PBEsol than in r²SCAN, so the mean there is probably too high, and its levels unsure."]}, "run_times": ["the guest's starting places, by geometry alone, 2 runs: 15 to 18 s each on 4 vCPUs (AMD EPYC 9755).", "relaxations with a learned potential, and not DFT, 20 runs (111 atoms): 5 to 21 s each on one shared H100.", "relaxations at each charge, in r²SCAN at the searches' cutoff, in our DFT code, 2 runs (111 atoms): 179 to 190 s each on one H100.", "single points in r²SCAN, then r²SCAN+rVV10, then PBEsol, with the search for lower states, in our DFT code, 12 runs (110 to 111 atoms): 52 to 585 s each on 8 vCPUs (AMD EPYC, AMD EPYC 9755).", "single points in HSE06, then DD-PBE0, with the search for lower states, in our DFT code, 2 runs (110 atoms): 16 to 18 s each on one H200.", "single points in HSE06, then DD-PBE0, with the search for lower states, in our DFT code, 10 runs (111 atoms): 16 to 44 s each on one H100.", "relaxations of the film with the guest taken out, in r²SCAN at the searches' cutoff, in our DFT code, 2 runs (110 atoms): 353 to 579 s each on 4 vCPUs (AMD EPYC 9755).", "the free atom in r²SCAN, in our DFT code (1 atoms): 50 s on 8 vCPUs (AMD EPYC).", "the free atom in r²SCAN+rVV10, in our DFT code (1 atoms): 84 s on 8 vCPUs (AMD EPYC).", "the free atom in PBEsol, in our DFT code (1 atoms): 26 s on 8 vCPUs (AMD EPYC).", "the free atom in HSE06, in our DFT code (1 atoms): 40 s on 8 vCPUs (AMD EPYC).", "the free atom in DD-PBE0, in our DFT code (1 atoms): 44 s on 8 vCPUs (AMD EPYC 9755).", "the guest's own crystal, relaxed in r²SCAN, in our DFT code (2 atoms): 26 s on 8 vCPUs (AMD EPYC).", "the guest's own crystal, relaxed in r²SCAN+rVV10, in our DFT code (2 atoms): 35 s on 8 vCPUs (AMD EPYC).", "the guest's own crystal, relaxed in PBEsol, in our DFT code (2 atoms): 16 s on 8 vCPUs (AMD EPYC)."]}